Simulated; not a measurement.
{"formula": "B6O", "space_group": "R-3m", "property": "relaxed structure and ground state", "method": {"name": "BEEF-vdW", "program": "VASP 6.6.1", "in_general": "The crystal is relaxed with density functional theory in VASP, a plane-wave PAW code, using BEEF-vdW, a nonlocal van der Waals functional that was trained on molecules, solids and surfaces, with spin. DFT starts from a learned potential's guess (PET-MAD or PET-OMat) where that lies near the starting structure, and from the starting structure too where the guess goes far. A few collinear magnetic orders are tried wherever a moment survives, and the relaxation keeps the starting symmetry unless such an order lowers it. All this is at 0 K, for perfectly ordered crystals, without zero-point energy, spin–orbit coupling or a Hubbard U. VASP gives the energies, forces and stresses, and our own optimiser moves the atoms and the cell, with the stress corrected for the finite cutoff."}, "structure": {"cell": {"a": 5.397, "c": 12.318}, "sites": [["B", "18h", 0.1104, 0.8896, 0.3872], ["B", "18h", 0.1585, 0.8415, 0.1404], ["O", "6c", 0, 0, 0.1217]], "relaxed_in": "BEEF-vdW", "starting_structure": "a measured one from the Crystallography Open Database", "before_relaxation": {"space_group": "R-3m", "cell": {"a": 5.374, "c": 12.331}, "sites": [["B", "18h", 0.1123, 0.8877, 0.3877], ["B", "18h", 0.152, 0.848, 0.138], ["O", "6c", 0, 0, 0.125]]}}, "values": {"volume_Å3_per_atom": 7.4, "density_g_per_cm3": 2.59, "formation_energy_eV_per_atom": -0.689, "band_gap_eV": 1.95, "least_direct_gap_eV": 1.95, "magnetic_order": "none"}, "measured": ["Measured at an unlisted temperature: a = 5.374 Å and c = 12.331 Å (AIP Conference Proceedings 231, 201, 1991; COD 1540089). The relaxed volume is 0.8% larger. In the measured cell, the relaxed fractional coordinates put every atom within 0.07 Å of its measured place."], "notes_on_the_results": {"notes": ["Relaxed B₆O: space group R-3m, 14 atoms in the primitive cell, 7.40 Å³ per atom, 2.59 g/cm³", "Neighbours: B1 has 6 B at 1.69 to 1.82 Å. B2 has 1 O at 1.50 Å and 5 B (2 at 1.76, 2 at 1.78 and 1 at 1.82 Å). O has 3 B at 1.50 Å.", "Formation energy: −0.689 eV per atom, from α-rhombohedral B (space group R-3m) and O₂ molecules.", "Magnetism: no moments survive from a start with parallel spins.", "Band gap (BEEF-vdW): 1.95 eV, direct, at the zone-boundary point k = (0, 0, 1.5). Here k is in the reciprocal axes of the conventional cell."]}, "run_times": {"this_calculation": ["VASP, BEEF-vdW single point, 2 runs (14 atoms): 27 s (6×6×6 k-mesh) and 48 s (50 k-points, spin-polarised, light settings) on 16 vCPUs.", "The learned potential PET-OMat, finite-difference Hessian to precondition DFT's relaxation (14 atoms): 9 s on 4 vCPUs (Intel Xeon).", "VASP, BEEF-vdW relaxation (14 atoms, 50 k-points, 4 steps): 69 s on 16 vCPUs (AMD EPYC).", "VASP, BEEF-vdW single point with band energies (14 atoms, 108 k-points, bands at 68 k-points): 30 s on 16 vCPUs (Intel Xeon).", "Together these used 47 vCPU-minutes."]}}